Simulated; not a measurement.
{"formula": "K4Cd2SnGe", "space_group": "Amm2", "property": "spin–orbit splittings at the band edges", "method": {"name": "r²SCAN with spin–orbit coupling", "program": "dft", "known_error": "In our tests on 11 semiconductors with no atom heavier than tellurium, r²SCAN's split-off energies were typically 5% under the measured ones (in Carrier and Wei, arXiv:cond-mat/0403409), while its gaps are usually too narrow, and its spin splittings have had only one test against measurement (Sakano et al., arXiv:1205.3005)."}, "notes": ["The bands, and so the gap, were made self-consistent with spin–orbit coupling, with no atom moved.", "Coordinates of k are in the reciprocal axes of the conventional cell."], "caution": "The crystal's structure or ground state is in some doubt; see the notes after the results.", "values": {"r²SCAN_gap_without_the_coupling_eV": 0.2, "r²SCAN_gap_with_the_coupling_eV": 0.2, "valence_top_at": "zone-boundary point k = (0, 1, 0)", "conduction_bottom_at": "Γ", "valence_spin_splitting_meV": 0, "valence_spin_splitting_coefficient_α_eV_Å": 0.16, "conduction_spin_splitting_meV": 0, "conduction_spin_splitting_coefficient_α_eV_Å": 0.12}, "structure": {"cell": {"a": 6.376, "b": 10.737, "c": 8.363}, "sites": [["K", "4d", 0, 0.1686, 0], ["K", "4e", 0.5, 0.1739, 0.2821], ["Cd", "4c", 0.2574, 0, 0.6558], ["Sn", "2a", 0, 0, 0.3883], ["Ge", "2b", 0.5, 0, 0.9067]], "relaxed_in": "r²SCAN", "starting_structure": "a calculated one from the Open Quantum Materials Database"}, "ground_state": {"method": "r²SCAN", "program": "dft", "energy_above_hull_meV_per_atom": 2, "magnetic_order": "none"}, "notes_on_the_results": {"notes": ["Without the coupling, neither edge is a threefold level that lies clear of the other bands, so no split-off energy is given.", "Spins at the valence edge: the band's two branches lie within 1 meV of each other. Near the zone-boundary point k = (0, 1, 0) they part by 2αk, with a linear coefficient α of 0.16 eV Å along [0 1 0] and next to nothing across it. The spins keep mostly to one axis, along [1 0 0]. Their component along it makes up 100% of their squared length, with each direction of k weighted by its splitting squared. Rashba's pattern makes up 51% of the spins' squared length, with the same weights.", "Spins at the conduction edge: the band's two branches lie within 1 meV of each other. Near Γ they part by 2αk, with a linear coefficient α of 0.12 eV Å along [0 1 0], 0.07 along [1 0 0], and next to nothing at right angles to both. The spins turn the opposite way to k as k goes round the point, in Dresselhaus's pattern. Their component along any one axis makes up at most 73% of their squared length, with each direction of k weighted by its splitting squared. Rashba's pattern makes up 6% of the spins' squared length, with the same weights.", "The remaining notes are on the crystal's structure and ground state.", "In r²SCAN, a gap as narrow as this crystal's is often half the real one, or less."]}, "run_times": {"this_property": ["r²SCAN+SOC single point with band energies (8 atoms, 75 k-points, with a search for the band edges over many further k-points): 47 s on 16 vCPUs (Intel Xeon)."]}}